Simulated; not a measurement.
{"formula": "CsInSiO4", "space_group": "Imm2", "property": "refractive index and optical absorption", "method": {"name": "r²SCAN by independent particles, moved to HSE06's gap, without excitons, local fields, phonons or spin–orbit coupling", "program": "dft", "known_error": "In our tests on 54 crystals with direct gaps over 1.2 eV, it missed the refractive index measured below the gap by 3% on average, while Abbe numbers were about a quarter too high, and absorption near the edge was often only half the measured."}, "notes": ["The remaining notes are on the crystal's structure and ground state.", "The gap in r²SCAN is typically 20 to 30% too narrow, by our tests."], "structure": {"cell": {"a": 5.76, "b": 9.497, "c": 9.549}, "sites": [["Cs", "2a", 0, 0, 0], ["Cs", "2b", 0, 0.5, 0.167], ["In", "4d", 0, 0.1876, 0.4382], ["Si", "4d", 0, 0.3361, 0.7542], ["O", "2a", 0, 0, 0.5352], ["O", "2b", 0, 0.5, 0.8141], ["O", "4d", 0, 0.3427, 0.5852], ["O", "8e", 0.2285, 0.2553, 0.8131]], "relaxed_in": "r²SCAN", "starting_structure": "a calculated one, made by putting other elements into a structure from the Materials Project or the Crystallography Open Database and relaxing it with the learned potential PET-OMat"}, "values": {"refractive_index_at_long_wavelengths": 1.64, "electronic_permittivity": 2.69, "refractive_index_at_589_nm": 1.66, "refractive_index_at_589_nm_by_polarisation": {"along a": 1.65, "along b": 1.67, "along c": 1.66}, "birefringence_at_long_wavelengths": 0.025, "birefringence_at_589_nm": 0.027, "abbe_number": 43, "onset_of_direct_absorption_at_1_per_μm_eV": 4.82, "onset_above_band_gap_eV": 0.37, "onset_of_direct_absorption_at_10_per_μm_eV": 5.53, "direct_absorption_at_589_nm_per_μm": 0, "efficiency_of_an_ideal_solar_cell_0.5_μm_thick_by_direct_absorption_percent": 0.0}, "ground_state": {"method": "r²SCAN", "program": "dft", "energy_above_hull_meV_per_atom": 51, "magnetic_order": "none"}, "notes_on_the_results": {"notes": ["Every transition is moved up by 1.13 eV, which makes the least direct gap 4.51 eV, as in HSE06. The band gap in HSE06 is 4.46 eV, and without phonons nothing is absorbed between the two.", "The transition across r²SCAN's least direct gap, at Γ, is forbidden or nearly so: its Kane energy 2|p|²/m is under 0.01 eV. The first transition at that point whose mean Kane energy is 1 eV or more lies 0.95 eV higher.", "Direct absorption that is under 1 per μm, but can still matter in a thick piece, begins at the least direct gap of 4.51 eV.", "Some polarisation reaches 1 per μm at 4.75 eV, and at 5.08 eV all of them do, a spread of 0.33 eV. By axis, it is first reached at 4.75 eV along a, 4.94 eV along b and 5.08 eV along c.", "Up to 12 eV, the mean ε₂, smoothed by 0.1 eV, has peaks of 1.5 at 6.2 eV and 1.9 at 9.8 eV.", "The onsets share the error of HSE06's gap. In our tests on crystals other than halides to which it gave 4 to 6 eV, HSE06 missed 14 measured band gaps by 0.4 eV on average, nearly always too narrow, and 28 edges of absorption by as much, either way."]}, "run_times": {"this_property": ["HSE06 single point with band energies (14 atoms, 24 k-points, bands at 1 k-point): 17 s on 16 vCPUs (Intel Xeon).", "r²SCAN single point with independent-particle optics (14 atoms, 75 k-points, 102 bands, k·p interpolation between the k-points): 75 s on 4 vCPUs (Intel Xeon).", "r²SCAN single point with independent-particle optics (14 atoms, 75 k-points, 1 k-point for the optics, 25 empty bands): 35 s on 4 vCPUs (Intel Xeon).", "Together these used 12 vCPU-minutes."]}}